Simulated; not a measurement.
{"formula": "Cs3InGa8", "space_group": "I-4m2", "property": "band gap", "method": {"name": "HSE06, without phonons or spin–orbit coupling, but for the values that name the coupling", "program": "dft", "known_error": "In our tests on 27 semiconductors to which it gave under 1 eV, HSE06 missed the measured gap by 0.2 eV on average."}, "notes": ["HSE06's band edges were sought on its k-mesh, at points where the ground state's bands lie at or near their edges, and where its own levels pointed to a narrower gap. So a place that symmetry doesn't fix is usually taken from those bands, and is only rough.", "Coordinates of k are in the reciprocal axes of the conventional cell."], "values": {"band_gap_eV": 0.56, "gap_type": "indirect", "valence_top_at": "near k = (0.36, 0.36, 0)", "conduction_bottom_at": "near k = (0.39, 0.39, 0.97)", "least_direct_gap_eV": 0.76, "least_direct_gap_at": "near k = (0.37, 0.37, 1)", "band_gap_with_spin_orbit_eV": 0.54}, "structure": {"cell": {"a": 6.483, "c": 15.619}, "sites": [["Cs", "2a", 0, 0, 0], ["Cs", "4f", 0, 0.5, 0.129], ["In", "2b", 0, 0, 0.5], ["Ga", "8i", 0.2076, 0, 0.2245], ["Ga", "8i", 0.3115, 0, 0.3824]], "relaxed_in": "r²SCAN", "starting_structure": "a calculated one from the Open Quantum Materials Database"}, "ground_state": {"method": "r²SCAN", "program": "dft", "energy_above_hull_meV_per_atom": 0, "band_gap_eV": 0.4, "magnetic_order": "none"}, "notes_on_the_results": {"notes": ["At their nearest, the two edges' k-points lie 0.25 Å⁻¹ apart.", "The gap with spin–orbit coupling is HSE06's, less the 0.02 eV that the coupling takes from the gap in r²SCAN on this structure."]}, "run_times": {"this_property": ["HSE06 single point with band energies (12 atoms, 75 k-points, bands at 10 k-points): 64 s on 16 vCPUs (Intel Xeon).", "r²SCAN+SOC single point with band energies (12 atoms, 75 k-points, with a search for the band edges over many further k-points): 22 s on 16 vCPUs (AMD EPYC).", "Together these used 23 vCPU-minutes.", "Of these, the runs added for a study of the band edges with spin–orbit coupling (methods run: r²SCAN+SOC) used 5.9 vCPU-minutes.", "A calculation may also rest on runs that weren't added for it."]}}